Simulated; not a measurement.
{"formula": "YPtIn2", "space_group": "Cmcm", "property": "Bader charges", "method": {"name": "r²SCAN, with Bader's analysis of the density", "program": "our DFT code", "known_error": "In our tests on over 100 crystals, our DFT code's and VASP's mean charges of an element differed by 0.01 e in the median, and by about 0.3 e at most, in perchlorates, where our DFT code's match a calculation with all the electrons."}, "notes": ["A Bader charge is not an oxidation state: in a salt it's usually smaller, and in an alloy it also counts how the atoms share the space.", "Our own script averages the atoms' charges, and gives any maximum of the density on a bond between two like atoms of a non-metal or metalloid to those atoms.", "Electrons between the atoms, as in an electride, count as an atom's unless the density has a maximum there.", "The values leave out spin–orbit coupling."], "values": {"mean_charges_e": {"Y": 1.7, "Pt": -1.73, "In": 0.02}, "mean_basin_volumes_Å3": {"Y": 16.6, "Pt": 26.8, "In": 22.3}}, "structure": {"cell": {"a": 4.442, "b": 10.542, "c": 7.513}, "sites": [["Y", "4c", 0, 0.0737, 0.25], ["Pt", "4c", 0, 0.7885, 0.25], ["In", "8f", 0, 0.3623, 0.0491]], "relaxed_in": "r²SCAN", "starting_structure": "a calculated one from the Alexandria database"}, "ground_state": {"method": "r²SCAN", "program": "our DFT code", "energy_above_hull_meV_per_atom": 0, "magnetic_order": "none"}, "run_times": {"this_property": ["Our DFT code, r²SCAN single point with Bader charges (8 atoms, 540 k-points): 30 s on 4 vCPUs (AMD EPYC)."]}}